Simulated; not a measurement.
{"formula": "PuGeF6", "space_group": "Fm-3m", "property": "effective masses", "method": {"name": "r²SCAN without spin–orbit coupling or phonons, as the bare bands' conductivity masses, averaged over each edge's carriers at 300 K", "program": "The DFT code and BoltzTraP2 26.3.1", "known_error": "We have no test on magnets or on bands as narrow as its electrons', whose masses depend strongly on the functional, and whose real carriers often hop as small polarons."}, "notes": ["The distance to the next band is the least at one k-point, among the states within 0.1 eV of the edge.", "The masses are averaged over magnetic domains.", "The moments are held in their order, which a real crystal may have lost at 300 K. Another order, even of nearly the same energy, can halve or double a heavy mass.", "In reality an actinide's 5f bands are much changed by spin–orbit coupling and by correlation, which are left out, so the figures for any edge that is made of them are only a rough guide.", "The remaining notes are on the crystal's structure and ground state.", "A partly filled 5f shell has several states in r²SCAN, and a calculation can end in one that is up to 0.1 eV per atom above the lowest, with another gap and another ranking of the magnetic orders.", "r²SCAN puts the filled 5f levels of plutonium too high and the empty ones too low, so the real gap may be much wider than r²SCAN's, as it was by 1.5 to 2 eV in our tests of three dioxides.", "r²SCAN can choose the wrong magnetic order, or give one to a crystal that really has none."], "caution": "Some of these results are doubtful; see the notes after them.", "structure": {"cell": {"a": 8.74}, "sites": [["Pu", "4a", 0, 0, 0], ["Ge", "4b", 0.5, 0.5, 0.5], ["F", "24e", 0.2482, 0, 0]], "relaxed_in": "r²SCAN", "starting_structure": "a calculated one from the Alexandria database"}, "values": {"electron_mass_mₑ": 18, "electron_density_of_states_mass_mₑ": 18, "effective_density_of_conduction_states_at_300_K_per_cm3": 2e+21, "distance_to_the_next_conduction_band_of_its_spin_eV": 0.46, "hole_mass_mₑ": 1.8, "hole_density_of_states_mass_mₑ": 1.7, "effective_density_of_valence_states_at_300_K_per_cm3": 5.3e+19, "distance_to_the_next_valence_band_of_its_spin_eV": 0.51}, "ground_state": {"method": "r²SCAN", "program": "dft", "energy_above_hull_meV_per_atom": 225, "magnetic_order": "antiferromagnetic"}, "notes_on_the_results": {"notes": ["The gap of these bands, 0.93 eV, is well under HSE06's, 2.67, so their edges may be other states than the real ones, or have other shapes.", "The magnetic cell is twice as large as the crystal's primitive cell. That folds the bands, so the next band can be the same one, brought from another wavevector.", "The remaining notes are on the crystal's structure and ground state.", "The ground state's moments on plutonium are the spins alone, without the orbital moments that spin–orbit coupling brings. The real moments on plutonium, and their order, may be quite different, or they may vanish.", "In its magnetic order, a distortion strains the crystal by up to 2.9% and shifts atoms by up to 0.02 Å, which is averaged out in the structure that is given."]}, "run_times": {"this_property": ["r²SCAN single point with band energies, 4 runs (16 atoms, 108 k-points, spin-polarised): from 27 s (bands at 28 k-points) to 2.1 min (bands at 320 k-points) on 16 vCPUs (Intel Xeon), summing to 5.3 min.", "r²SCAN single point with band energies (16 atoms, 108 k-points, bands at 1 k-point, spin-polarised): 96 s on 4 vCPUs (Intel Xeon).", "BoltzTraP2, band interpolation and Boltzmann transport (16 atoms, 4 bands, 101 irreducible k-points): 3 s on 4 vCPUs (AMD EPYC).", "Together these used 92 vCPU-minutes."]}}